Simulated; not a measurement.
{"formula": "TlTcCl4", "space_group": "P-1", "property": "Bader charges", "method": {"name": "r²SCAN+rVV10, with Bader's analysis of the density", "program": "our DFT code", "known_error": "In our tests on over 100 crystals, our DFT code's and VASP's mean charges of an element differed by 0.01 e in the median, and by about 0.3 e at most, in perchlorates, where our DFT code's match a calculation with all the electrons."}, "notes": ["A Bader charge is not an oxidation state: in a salt it's usually smaller, and in an alloy it also counts how the atoms share the space.", "Our own script averages the atoms' charges, and gives any maximum of the density on a bond between two like atoms of a non-metal or metalloid to those atoms.", "The values leave out spin–orbit coupling.", "The remaining notes are on the crystal's structure and ground state.", "Without a U, the gap in r²SCAN+rVV10 of a compound with moments on an open d shell can be several times too narrow.", "r²SCAN+rVV10 can choose the wrong magnetic order, or give one to a crystal that really has none."], "structure": {"cell": {"a": 6.346, "b": 7.611, "c": 8.165, "alpha": 116.26, "beta": 97.57, "gamma": 108.95}, "sites": [["Tl", "2i", 0.0015, 0.2754, 0.0416], ["Tc", "2i", 0.007, 0.1418, 0.495], ["Cl", "2i", 0.2588, 0.7689, 0.3555], ["Cl", "2i", 0.2821, 0.0055, 0.7985], ["Cl", "2i", 0.2816, 0.2047, 0.3407], ["Cl", "2i", 0.301, 0.4351, 0.781]], "relaxed_in": "r²SCAN+rVV10", "starting_structure": "a calculated one from the Alexandria database"}, "values": {"mean_charges_e": {"Tl": 0.77, "Tc": 1.28, "Cl": -0.51}, "mean_basin_volumes_Å3": {"Tl": 29.1, "Tc": 14.9, "Cl": 28.2}}, "ground_state": {"method": "r²SCAN+rVV10", "program": "our DFT code", "energy_above_hull_meV_per_atom": 65, "magnetic_order": "antiferromagnetic"}, "run_times": {"this_property": ["Our DFT code, r²SCAN+rVV10 single point with Bader charges (24 atoms, 75 k-points, spin-polarised): 3.2 min on 16 vCPUs (Intel Xeon)."]}}